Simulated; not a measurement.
{"material": "amorphous Hf₈₀Zr₁₃Y₇ oxide", "family": "amorphous high-κ oxides", "design": {"base": "Hf", "second": "Zr", "second_percent": 13, "third": "Y", "third_percent": 7, "fourth": null, "fourth_percent": 0, "nitrogen": 0}, "nominal_atomic_percent": {"Hf": 26.98, "O": 66.27, "Y": 2.36, "Zr": 4.38}, "method": "One cell of this glass, which learned potentials quenched from the melt and DFT then relaxed. One cell's values scatter about the glass's. Springs kept the hot anions from pairing. So fast a quench leaves more disorder than a real glass has, and the composition may really crystallise or unmix. VASP then calculated the cells in r²SCAN+rVV10 at one k-point, without spin. A cell counts as relaxed if no force is over 0.15 eV/Å. A learned potential proposes how the ions follow a strain or a field, and directions in which it slides are pinned. That can leave one cell's modulus a fifth too high. The moduli are Voigt's averages, an upper bound. Neighbours are counted within 1.32 times the cation's usual distance to its three nearest anions, and their means are over the cations. The mean bond length averages each kind of bond's median. The formation energy is from the elements' crystals and molecules, whose runs had their own cutoff and k-meshes, with no correction. The electrons' responses are plain r²SCAN's. The spectrum is of independent electrons on a finer mesh, with the empty bands raised by HSE06's shift. Tauc's line is fitted where α is 30,000 to 200,000 per cm, and no gap is given where it ends well below the cells' lowest transitions. The index is at 633 nm, from ε∞ in a finite field, with that spectrum's dispersion.", "check_against_measurements": {"summary": "Against measurements on dense films and bulk glasses of oxides and oxynitrides, this method's mean error, and its root-mean-square error in a change, were: density 1% low and 5% (45 cases); Young's modulus 18% low and 21% (29 cases); index 1% high and 3% (34 cases); dielectric constant κ 3% low and 37% (76 cases); Tauc gap 13% low and 23% (31 cases, and 1 with no value). Over amorphous materials of all sorts, they were 1% high and 2% for 50 bond lengths, and 1% high and 13% for 53 coordination numbers. No formation energy or thermal conductivity was compared.", "properties": {"density": {"bar": "met", "least_change_taken_as_resolved": "12%"}, "Young's modulus": {"bar": "missed, with an error in a change of 21% (23% among films), against a bar of 11% and 64% for predicting no change", "least_change_taken_as_resolved": "26%"}, "refractive index": {"bar": "missed, with an error in a change of 4.1% among films, against a bar of 3.5% and 19% for predicting no change", "least_change_taken_as_resolved": "7%"}, "dielectric constant κ": {"bar": "missed, with an error in a change of 37% (45% among films), against a bar of 15% and 90% for predicting no change", "least_change_taken_as_resolved": "57%"}, "Tauc gap": {"bar": "missed, with an error in a change of 23%, against a bar of 9% and 39% for predicting no change", "least_change_taken_as_resolved": "26%"}, "mean bond length": {"bar": "missed, with an error in a change of 2.7% among films, against a bar of 2% and 22% for predicting no change", "least_change_taken_as_resolved": "4%"}, "mean coordination number": {"bar": "missed, with an error in a change of 13% (15% among films), against a bar of 10% and 69% for predicting no change", "least_change_taken_as_resolved": "17%"}}}, "atoms_in_the_cell": {"Hf": 27, "O": 65, "Y": 2, "Zr": 4}, "density_g_per_cm3": 8.601, "youngs_modulus_gpa": 131.776, "mean_coordination": 6.212, "mean_bond_length_angstrom": 2.115, "formation_energy_ev_per_atom": -3.726, "bulk_modulus_gpa": 129.601, "shear_modulus_gpa": 49.52, "failures": [], "structure_from_the_learned_potential": {"cubic_cell_side_angstrom": 10.756, "positions_angstrom": {"Hf": [[7.037, 2.339, 5.159], [0.012, 7.684, 5.768], [8.413, 6.199, 0.718], [4.722, 1.955, 2.595], [8.25, 7.973, 8.734], [2.861, 0.999, 5.74], [5.528, 10.025, 7.671], [8.14, 1.208, 8.315], [6.72, 10.095, 0.426], [10.269, 8.864, 1.137], [3.375, 8.104, 5.848], [4.74, 4.768, 4.615], [6.828, 2.899, 0.224], [7.746, 6.842, 3.763], [2.426, 9.397, 2.997], [5.056, 2.684, 7.898], [10.378, 1.534, 6.009], [0.992, 6.391, 10.47], [1.917, 5.993, 2.908], [9.492, 3.663, 2.932], [9.705, 1.238, 0.651], [1.613, 2.828, 3.472], [3.415, 8.938, 10.024], [10.455, 3.985, 9.091], [5.489, 9.709, 3.863], [3.322, 3.722, 0.11], [8.982, 9.988, 3.722]], "O": [[0.852, 7.288, 1.605], [10.31, 9.468, 5.028], [2.811, 9.922, 5.051], [10.411, 10.317, 10.418], [10.232, 5.024, 0.046], [4.091, 8.174, 3.744], [7.812, 0.86, 10.328], [1.648, 8.056, 9.615], [9.048, 6.517, 5.285], [6.493, 1.098, 6.991], [5.792, 3.364, 3.641], [2.301, 10.564, 9.549], [5.654, 3.613, 6.206], [8.146, 3.952, 4.511], [7.422, 4.807, 10.631], [9.842, 8.135, 7.555], [5.211, 9.204, 5.879], [0.682, 4.517, 2.699], [4.535, 7.141, 10.205], [3.893, 5.607, 2.929], [1.144, 1.228, 4.641], [5.974, 0.885, 4.153], [9.687, 0.316, 7.48], [0.493, 5.678, 6.061], [6.837, 6.546, 1.962], [7.562, 8.243, 10.648], [3.854, 0.04, 2.836], [7.382, 8.921, 4.288], [5.111, 3.563, 1.017], [4.012, 2.147, 9.651], [9.823, 7.453, 10.313], [1.354, 0.698, 7.127], [3.178, 8.694, 1.233], [5.22, 10.002, 9.786], [1.392, 5.299, 8.73], [1.682, 7.537, 4.267], [8.767, 1.074, 4.597], [0.604, 9.947, 2.415], [4.415, 4.527, 8.884], [9.116, 8.116, 2.596], [9.19, 5.077, 8.029], [2.522, 5.493, 0.733], [2.457, 4.551, 4.678], [4.101, 8.401, 7.944], [1.635, 8.294, 6.825], [6.734, 2.737, 8.972], [6.064, 6.199, 4.638], [5.946, 9.149, 1.988], [9.618, 2.249, 9.572], [1.52, 2.958, 10.018], [2.871, 2.669, 1.83], [8.736, 10.482, 1.694], [4.087, 0.72, 7.445], [3.749, 6.075, 6.508], [2.999, 2.891, 7.096], [8.378, 2.692, 1.516], [3.482, 2.275, 4.344], [10.54, 3.295, 4.707], [5.969, 1.134, 1.247], [7.47, 9.793, 8.307], [8.605, 2.62, 6.703], [0.028, 2.104, 2.15], [6.765, 6.899, 8.047], [9.001, 5.535, 2.535], [0.366, 3.255, 7.192]], "Y": [[0.542, 9.636, 8.362], [4.842, 7.131, 1.674]], "Zr": [[2.056, 4.725, 6.812], [4.907, 6.413, 8.399], [2.288, 1.614, 8.775], [9.455, 4.597, 6.116]]}}, "structure_relaxed_by_dft": {"cubic_cell_side_angstrom": 10.732, "positions_angstrom": {"Hf": [[7.017, 2.33, 5.142], [0.007, 7.67, 5.742], [8.387, 6.183, 0.721], [4.706, 1.962, 2.584], [8.252, 7.941, 8.716], [2.88, 1.012, 5.721], [5.529, 9.973, 7.659], [8.127, 1.199, 8.287], [6.726, 10.073, 0.449], [10.228, 8.833, 1.113], [3.373, 8.071, 5.835], [4.713, 4.741, 4.614], [6.819, 2.873, 0.219], [7.714, 6.842, 3.758], [2.39, 9.388, 3.007], [5.056, 2.656, 7.877], [10.357, 1.5, 5.97], [0.996, 6.376, 10.449], [1.91, 5.985, 2.899], [9.469, 3.65, 2.922], [9.695, 1.237, 0.641], [1.611, 2.828, 3.452], [3.415, 8.927, 10.015], [10.425, 3.983, 9.079], [5.459, 9.687, 3.867], [3.322, 3.727, 0.091], [8.999, 9.969, 3.69]], "O": [[0.837, 7.282, 1.602], [10.29, 9.494, 5.062], [2.85, 9.901, 5.053], [10.395, 10.291, 10.387], [10.214, 5.007, 0.066], [4.055, 8.155, 3.724], [7.793, 0.872, 10.301], [1.653, 8.04, 9.597], [9.03, 6.512, 5.263], [6.476, 1.088, 6.976], [5.795, 3.362, 3.625], [2.306, 10.541, 9.517], [5.644, 3.593, 6.192], [8.133, 3.941, 4.501], [7.4, 4.786, 10.608], [9.825, 8.117, 7.528], [5.225, 9.139, 5.869], [0.664, 4.519, 2.694], [4.53, 7.131, 10.192], [3.882, 5.582, 2.935], [1.171, 1.218, 4.615], [5.933, 0.885, 4.159], [9.677, 0.311, 7.462], [0.485, 5.673, 6.062], [6.814, 6.551, 1.959], [7.574, 8.227, 10.643], [3.807, 0.064, 2.835], [7.371, 8.923, 4.258], [5.101, 3.548, 1.006], [4.003, 2.132, 9.626], [9.807, 7.419, 10.266], [1.361, 0.696, 7.091], [3.138, 8.694, 1.242], [5.226, 9.97, 9.765], [1.389, 5.29, 8.718], [1.652, 7.54, 4.253], [8.748, 1.082, 4.552], [0.525, 9.92, 2.458], [4.378, 4.511, 8.882], [9.09, 8.089, 2.587], [9.161, 5.081, 8.013], [2.53, 5.498, 0.748], [2.432, 4.552, 4.673], [4.081, 8.379, 7.928], [1.636, 8.272, 6.804], [6.73, 2.737, 8.942], [6.032, 6.185, 4.631], [5.9, 9.135, 1.982], [9.605, 2.239, 9.545], [1.512, 2.959, 9.998], [2.865, 2.681, 1.818], [8.695, 10.453, 1.664], [4.088, 0.695, 7.422], [3.748, 6.042, 6.487], [3.005, 2.872, 7.072], [8.37, 2.677, 1.508], [3.492, 2.315, 4.334], [10.527, 3.271, 4.696], [5.969, 1.125, 1.259], [7.475, 9.764, 8.282], [8.593, 2.599, 6.68], [0.039, 2.094, 2.145], [6.739, 6.907, 8.033], [8.957, 5.519, 2.537], [0.368, 3.251, 7.184]], "Y": [[0.556, 9.608, 8.325], [4.817, 7.113, 1.681]], "Zr": [[2.043, 4.704, 6.8], [4.89, 6.396, 8.385], [2.275, 1.611, 8.749], [9.431, 4.582, 6.099]]}}, "run_times": ["melt and quench on the learned potential PET-MAD-S 1.6 (with VASP's single points, to correct its pressure), 6 runs (98 to 101 atoms): 5,396 to 7,397 s each on 4 vCPUs (AMD EPYC).", "r²SCAN+rVV10 relaxation in VASP, 6 runs (98 to 101 atoms): 224 to 477 s each on 16 vCPUs (AMD EPYC, Intel Xeon).", "r²SCAN response to a field in VASP, 4 runs (98 to 101 atoms): 1,582 to 1,911 s each on 16 vCPUs (AMD EPYC).", "r²SCAN+rVV10 force constants in VASP, 4 runs (98 to 101 atoms): 345 to 768 s each on 16 vCPUs (AMD EPYC, Intel Xeon).", "r²SCAN+rVV10 elastic constants in VASP, 6 runs (98 to 101 atoms): 541 to 1,653 s each on 16 vCPUs (AMD EPYC, Intel Xeon).", "HSE06 levels in VASP, 4 runs (98 to 101 atoms): 178 to 426 s each on 16 vCPUs (AMD EPYC).", "r²SCAN optical spectrum in VASP, 4 runs (98 to 101 atoms): 562 to 994 s each on 16 vCPUs (AMD EPYC)."]}